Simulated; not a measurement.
{"formula": "AgOs2O2Br6", "space_group": "Cm", "property": "electric field gradients and quadrupole couplings", "method": {"name": "r²SCAN+rVV10", "program": "dft", "known_error": "These runs use's own PAW data, which differ from the ground state's."}, "notes": ["The gradients are for atoms at rest. Vzz is the tensor's principal value of largest size. A coupling is the size of eQVzz/h, for the isotope's tabulated quadrupole moment Q (Stone, IAEA, INDC(NDS)-0833, 2021). A site's number counts its element's sites in the structure's order.", "Spin–orbit coupling is left out, which can move the gradients at and beside Os. In our tests it moved some heavy elements' by next to nothing, and Bi's in Bi₂Se₃ by over half."], "caution": "Some of these results are doubtful; see the notes after them.", "structure": {"cell": {"a": 12.853, "b": 3.669, "c": 11.193, "beta": 108.37}, "sites": [["Ag", "2a", 0, 0, 0], ["Os", "2a", 0.1769, 0, 0.3558], ["Os", "2a", 0.351, 0, 0.6959], ["O", "2a", 0.6783, 0, 0.358], ["O", "2a", 0.8498, 0, 0.6943], ["Br", "2a", 0.1473, 0, 0.5708], ["Br", "2a", 0.2128, 0, 0.1501], ["Br", "2a", 0.3193, 0, 0.9056], ["Br", "2a", 0.3811, 0, 0.4822], ["Br", "2a", 0.5514, 0, 0.8142], ["Br", "2a", 0.9771, 0, 0.2427]], "relaxed_in": "r²SCAN+rVV10", "starting_structure": "a guess, made by putting other elements into another crystal's structure, and relaxing or resizing it with learned potentials"}, "values": {"sites": {"Ag": {"Vzz_1e21_V_per_m2": 3.79, "asymmetry": 0.81}, "Os1": {"Vzz_1e21_V_per_m2": -16.9, "asymmetry": 0.35, "Vzz_axis": "along b (towards a neighbouring O)", "isotope": "189Os", "quadrupole_coupling_size_MHz": 351, "highest_NQR_line_MHz": 179}, "Os2": {"Vzz_1e21_V_per_m2": -19.1, "asymmetry": 0.38, "Vzz_axis": "along b (towards a neighbouring O)", "isotope": "189Os", "quadrupole_coupling_size_MHz": 398, "highest_NQR_line_MHz": 204}, "O1": {"Vzz_1e21_V_per_m2": 1.26, "asymmetry": 0.06, "isotope": "17O", "quadrupole_coupling_size_MHz": 0.781, "highest_NQR_line_MHz": 0.234}, "O2": {"Vzz_1e21_V_per_m2": 1.28, "asymmetry": 0.04, "isotope": "17O", "quadrupole_coupling_size_MHz": 0.79, "highest_NQR_line_MHz": 0.237}, "Br1": {"Vzz_1e21_V_per_m2": -39.3, "asymmetry": 0.37, "isotope": "79Br", "quadrupole_coupling_size_MHz": 293, "highest_NQR_line_MHz": 150}, "Br2": {"Vzz_1e21_V_per_m2": 41.3, "asymmetry": 0.39, "isotope": "79Br", "quadrupole_coupling_size_MHz": 308, "highest_NQR_line_MHz": 158}, "Br3": {"Vzz_1e21_V_per_m2": 37.3, "asymmetry": 0.07, "isotope": "79Br", "quadrupole_coupling_size_MHz": 278, "highest_NQR_line_MHz": 139}, "Br4": {"Vzz_1e21_V_per_m2": -39.1, "asymmetry": 0.38, "isotope": "79Br", "quadrupole_coupling_size_MHz": 292, "highest_NQR_line_MHz": 150}, "Br5": {"Vzz_1e21_V_per_m2": 40.6, "asymmetry": 0.07, "isotope": "79Br", "quadrupole_coupling_size_MHz": 303, "highest_NQR_line_MHz": 152}, "Br6": {"Vzz_1e21_V_per_m2": 43.0, "asymmetry": 0.26, "isotope": "79Br", "quadrupole_coupling_size_MHz": 321, "highest_NQR_line_MHz": 162}}}, "ground_state": {"method": "r²SCAN+rVV10", "program": "dft", "energy_above_hull_meV_per_atom": 0, "magnetic_order": "none", "kind_of_order_is_decided_in_this_method": false}, "notes_on_the_results": {"notes": ["By Löwdin's projections in the DFT code, Os1's d orbitals hold 6.32 electrons, and dxy + dx²−y² − (dxz + dyz)/2 − dz² is +0.84, with z along the axis of Vzz; Os2's d orbitals hold 6.34 electrons, and dxy + dx²−y² − (dxz + dyz)/2 − dz² is +0.82, with z along the axis of Vzz. These counts move charge from anions to cations, so they compare only between sites with like neighbours, and to about 0.03 electron. A positive imbalance makes Vzz more positive, but uneven p orbitals, which aren't counted, often outweigh it.", "At Ag, O1, O2, Br1, Br2, Br3, Br4, Br5 and Br6, a coarser mesh of k-points may change the gradient by up to a quarter, or by 0.04 × 10²¹ V/m² where it is small.", "We haven't compared a gradient at Os1 and Os2 with measurement, so the known error doesn't cover it.", "Where the asymmetry is near 1, Vzz's sign and axis say little."]}, "run_times": {"this_property": ["r²SCAN+rVV10 single point with electric field gradients (11 atoms, 800 k-points): 69 s on 4 vCPUs (Intel Xeon).", "r²SCAN+rVV10 single point with electric field gradients on a coarser k-mesh as a check (11 atoms, 400 k-points): 86 s on 4 vCPUs (Intel Xeon).", "r²SCAN+rVV10 single point (11 atoms, 432 k-points, spin-polarised): 2.7 min on 16 vCPUs (Intel Xeon).", "Together these used 54 vCPU-minutes."]}}